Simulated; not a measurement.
{"formula": "Ba2AgZnN", "space_group": "P2_1/m", "property": "orbital make-up of the electronic states", "method": {"name": "r²SCAN+rVV10, with Löwdin's projections of the states", "program": "our DFT code", "known_error": "In our tests on 61 crystals, our DFT code and VASP agreed within 0.05 eV on a centre and 1 point on a share nine times in ten, but another choice of orbitals often changes a share by 10 to 60% of itself, and typically moves a centre by 0.1 eV, or by 0.3 for an early metal's d and 0.7 for a metal's p."}, "notes": ["Our DFT code projects the states on free atoms' orbitals, made orthogonal by Löwdin's method, and our own script averages over energy, so counts and shares are approximate.", "A shell's centre is the mean energy of the middle 80% of its filled states, over all its element's atoms, and its marks are the means around their 10% and 90% points. Its count includes its share of the bonds, so a formally empty shell has one too.", "What a shell has below the lowest energy that is counted, as in the 2s bands of N, O and F, is left out, so its count can be short.", "In our tests against measurement (in arXiv:1505.05245 and arXiv:2007.11150), r²SCAN put the d states of Zn and Cd 1.6 to 3.2 eV too high.", "Energies are from the Fermi level, and states are counted down to −12 eV, or −17 for Ba 5p and Zn 3d. A shell may have gaps between its marks, so its centre is a mean and needn't be a level. Weight in a distant band can pull a mark far out, and the centre too.", "Densities of states are of both spins, and are converged to about 5%, except beside narrow peaks and in dips. Those at the Fermi level are averaged over about 0.1 eV, so beside a steep edge they take in its tail.", "The empty d shell of Ba is projected on for the shares, and not for the counts.", "The d shell of Ba is wide enough to take in part of the neighbours' states, so its weight at the Fermi level can be too high.", "These states are calculated without spin–orbit coupling, which would split Ba 5p."], "caution": "Some of these results are doubtful; see the notes after them.", "values": {"filled_shells": {"Ba 5p": {"electrons_per_atom": 6.0, "centre_eV": -13.7, "lower_mark_eV": -14.6, "upper_mark_eV": -12.9}, "Ag 4d": {"electrons_per_atom": 9.9, "centre_eV": -5.03, "lower_mark_eV": -5.5, "upper_mark_eV": -4.7}, "Zn 3d": {"electrons_per_atom": 10.0, "centre_eV": -7.39, "lower_mark_eV": -7.5, "upper_mark_eV": -7.0}, "N 2p": {"electrons_per_atom": 4.7, "centre_eV": -2.21, "lower_mark_eV": -3.9, "upper_mark_eV": -1.3}}, "states_at_the_fermi_level_per_eV_per_atom": 0.53, "mean_states_per_eV_per_atom_in_ranges_from_the_fermi_level": {"−1.5 to 0 eV": 0.27, "−0.3 to 0 eV": 0.47, "0 to 0.3 eV": 0.56, "0 to 1.5 eV": 0.64}, "shares_at_the_fermi_level_percent": {"Ba 5d": 47, "N 2p": 10, "Ag 4d": 1, "Zn 3d": 1, "the rest": 40}, "states_at_the_fermi_level_per_eV_per_atom_of_its_element": {"Ba 5d": 0.63, "Ag 4d": 0.03, "Zn 3d": 0.018, "N 2p": 0.28}}, "structure": {"cell": {"a": 7.396, "b": 4.312, "c": 8.981, "beta": 109.64}, "sites": [["Ba", "2e", 0.1836, 0.25, 0.3751], ["Ba", "2e", 0.2019, 0.25, 0.9613], ["Ag", "2e", 0.652, 0.25, 0.3033], ["Zn", "2e", 0.5508, 0.25, 0.7407], ["N", "2e", 0.8265, 0.25, 0.8316]], "relaxed_in": "r²SCAN+rVV10", "starting_structure": "a calculated one from the Alexandria database"}, "ground_state": {"method": "r²SCAN+rVV10", "program": "our DFT code", "energy_above_hull_meV_per_atom": 75, "magnetic_order": "ferromagnetic", "kind_of_order_is_decided_in_this_method": false}, "notes_on_the_results": {"notes": ["Within 1.5 eV of the Fermi level the density of states, per eV and atom and averaged over about 0.1 eV, is highest (0.77) at +1.30 eV. Within 1.5 eV of the Fermi level it is lowest (0.10) at −1.40 eV.", "The rest of the states lies in shells that aren't named, such as most elements' outer s, or in no orbital, as between the atoms. At the Fermi level it is so large that the named shells are a poor description. Most metals' empty p shells aren't projected on, so their neighbours' counts and shares take in part of that weight.", "The remaining notes are on the crystal's structure and ground state.", "The magnetic order is undecided, since no order with opposed spins was tried. DFT often gives a metal weak moments that the real one lacks, so this one's may not be real."]}, "run_times": {"this_property": ["Our DFT code, r²SCAN+rVV10 single point with density of states, 4 runs (10 atoms, 1,200-point k-mesh for the density of states, spin-polarised): from 1.7 min (200 k-points) to 3.0 min (728 k-points) on 16 vCPUs (AMD EPYC), summing to 9.3 min.", "Of these, the runs added for the analysis of the shells (methods run: r²SCAN+rVV10) used 73 vCPU-minutes.", "Of these, the runs added for the analysis of the Fermi level (methods run: r²SCAN+rVV10) used 77 vCPU-minutes.", "A calculation may also rest on runs that weren't added for it."]}}